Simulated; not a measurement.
{"subject": "A step of wet etching: the Zr–O bond of Zr(OSiH₃)₂(OH)–OSiH₃, attacked in water by water, with 3 further water molecules", "context": "The cluster is a free molecule that stands for one site of a silicate of Zr, with no lattice to hold it. A metal starts with at most four neighbours here, fewer than it has in many solids, and so may react far more easily than its film. Its levels include its uptake of water, which is taken to be fast, so they aren't like for like with a nonmetal's. It can take up only the case's own few waters, which it shares with any second metal, so it may still have too few. The etchant is met in rinses and every aqueous bath. Clusters and etchants are crossed systematically, so this needn't be a workable etch, and one step's rate isn't a film's etch rate.", "cluster_smiles": "[OH][Zr:1]([O][SiH3])([O][SiH3])[O:2][SiH3]", "etchant_smiles": "[OH2:3]", "numbered_atoms": "1 is the centre, 2 leaves it, and 3 or an atom like it attacks. Protons on N, O, S and halogens are free to move, so the names are of the starting forms.", "total_charge": 0, "method": {"search": "A learned potential (OrbMol-v2), with a correction for the solvent that we fitted to DFT, searched at random for the complexes, intermediates and saddles, with protons passing directly or by way of the other molecules. It kept only paths on which the named etchant breaks the named bond, though a water may bind the centre too, and which leave the cluster's other bonds whole. So an attack by another of the molecules, on another bond or on a capping group may be faster. It also left out structures with a further bridge to a metal, which can be much lower. Most of that search ran on a quicker network that we taught to copy the potential, which then refined the lowest. A second search tried more of the waters on each metal, and other ways of sharing them and their protons, at the minima and saddles of the likelier paths, and a third did so again at those that then seemed to decide the barrier. DFT converged those that seemed clearly lower, and ωB97M-V chose among them. B3LYP-D4 binds each of a metal's ligands about 10 kJ/mol more weakly than ωB97M-V. That, and its liking for H₃O⁺, were then allowed for in choosing those forms, the paths and the side wells. All structures are closed shells, so no path by way of radicals, or of the solid's own electrons and holes, was searched.", "structures_and_vibrations": "B3LYP-D4 in PySCF, in a C-PCM continuum of water with SMD's radii (but at least 2 Å for metals), then converged the lowest candidates, followed each saddle downhill to both its ends by relaxations in short steps, and gave the vibrations, by differences of its forces. Its basis is def2-SVP on H to F, and def2-TZVP on heavier atoms without the main groups' f functions, with diffuse functions on N, chalcogens and halogens. Every structure, vibration and energy here is from DFT or beyond. ", "energies": "Final energies are single points by PySCF, in the def2-TZVPD basis with density fitting, in SMD's continuum of water at 25 °C, with SMD18's radii for Br and I and at least 2 Å for each metal. Elements past Kr have def2's scalar-relativistic core potentials, and there is no other relativity, no spin–orbit coupling and no counterpoise correction. The second continuum is C-PCM, with 1.2 times the van der Waals radii (1.32 Å for H, and at least 2.4 Å for metals) and no surface tensions. The values in a vacuum are on the same structures. There most ions with two or more negative charges don't bind their last electrons, which only the basis holds in. CCSD(T) is a composite estimate of its basis limit in a vacuum, with ωB97M-V's solvation energy added: Hartree–Fock in quadruple zeta, MP2's correlation extrapolated from triple and quadruple zeta (both by PySCF), and Psi4's DLPNO-CCSD(T) less its local MP2 in triple zeta, with its normal cut-offs, but for a tight one on pairs and looser ones on triples. The bases are jun-cc-pV(n+d)Z for H, B to F and Al to Cl, cc-pwCVnZ for the d block, and aug-cc-pwCVnZ less its highest diffuse shell for the heavier p block, with core potentials from Cu on. The d block's outer cores and the heavier p block's d shells are correlated, and other cores are frozen. On 14 small reactions of ours, the local approximation was 0.014 eV (0.6% of their mean size) from canonical CCSD(T) on average, and at most 0.04 eV (3%), and bound every complex a little too weakly.", "charges_and_bond_orders": "Charges, Wiberg's bond orders (both in intrinsic atomic orbitals) and frontier levels are ωB97M-V's in SMD. Atoms are numbered by their lines in that point's own structure, and angles are in degrees.", "free_energies": "A free energy adds to each method's energy the zero-point and thermal terms of a rigid rotor and harmonic oscillator, with Grimme's free-rotor entropy for soft modes, at 1 mol/L. Each state is the lowest arrangement that was found for it, with no symmetry number or entropy of conformers, so values are for one bond. Changes of conformer and of hydrogen bonds, the moves of protons away from an intermediate's centre or within the reactants' and products' complexes, and a metal's uptake of water are all taken to be fast.", "barriers_and_rates": "The barrier is the largest rise in free energy along the path, from the separate reactants, their complex, or any intermediate that is reached before that rise's top. B3LYP-D4, with estimated thermal terms, judges which minima off the path are so reached. But where such a minimum seemed deep enough to raise the barrier, and its way in lay within about 30 kJ/mol of that top, ωB97M-V at 25 °C settles it for all methods. Every method's barrier is along the path that is lowest by ωB97M-V, which needn't be its own lowest. Rates are Eyring's, with no tunnelling or recrossing. The continuum is that of pure water at 25 °C at every temperature, which is a rough stand-in for a hot or concentrated bath, and its own entropy is counted in the energy. Bringing molecules together costs a gas's entropy here, so a barrier from the separate reactants probably grows too fast with temperature, by roughly 15 kJ/mol in 100 K, and these rates give no reliable activation energy."}, "known_errors": "These calculations missed their check against measurements, in every method. On 31 measured rates of molecules in water, ωB97M-V's barriers are 13 kJ/mol (17%) off on average, which is over a hundredfold in rate. It orders 49 of 53 clearly different pairs of molecules' rates rightly, but its differences are about as far off as the measured ones are large. Against 19 etch rates of Si, Ge and their compounds, each taken as one site's barrier, it's 27 kJ/mol (30%) off, and orders only 16 of 21 clear pairs rightly, so it doesn't predict selectivities. Its 22 activation energies are 30 kJ/mol (51%) too low on average. No molecule tested an oxidation, fluoride's attack on Si, or any bond of Si or Ge but Si–O, and nothing tested HfO₂, ZrO₂, a low-k film or any III–V compound but AlN. For metals, ωB97M-V's barriers are 15 kJ/mol (29%) too low on average for eight exchanges on dissolved Al and Ga. Against nine etch rates of metals' oxides they are 44 (54%) too low, and order only 8 of 14 clear pairs rightly. In our own tests, three new searches in place of the one, with an earlier and less thorough way of following them up, moved 102 barriers by 4 kJ/mol (6%) on average, 13 of them by over 10, and by at most 26. Converging and vibrating the structures again in a triple-zeta basis on every atom moved 21 smaller cases' barriers by 1.2 kJ/mol (1.4%) on average, and by at most 4. The forces leave out the grid's response. Adding it, on a finer grid, moved 34 structures' free energies by 0.3 kJ/mol on average (0.4% of a typical barrier), and by at most 3.", "separate_reactants": {"about": "The zero of every level is the cluster alone at 1 mol/L, and the etchant together with its waters at 13.8 mol/L, which is pure water's 55.3 shared among such clusters, each in the continuum. Its metal has taken up no more water there, so the other levels include any that it then binds.", "cluster": {"centre": "Zr2", "centre's_charge": 1.85, "centre's_neighbours": [{"atoms": "Zr2–O7", "group": "O(Si), which leaves", "length_ang": 1.971, "bond_order": 0.85, "charge": -0.94, "hydrogen_bonds_accepted": 0}, {"atoms": "Zr2–O1", "group": "OH", "length_ang": 1.984, "bond_order": 0.89, "charge": -0.85, "hydrogen_bonds_accepted": 0, "angle_from_the_leaving_atom": 111}, {"atoms": "Zr2–O3", "group": "O(Si)", "length_ang": 1.972, "bond_order": 0.85, "charge": -0.94, "hydrogen_bonds_accepted": 0, "angle_from_the_leaving_atom": 108}, {"atoms": "Zr2–O5", "group": "O(Si)", "length_ang": 1.974, "bond_order": 0.86, "charge": -0.93, "hydrogen_bonds_accepted": 0, "angle_from_the_leaving_atom": 110}], "highest_filled_eV": -10.666, "lowest_empty_eV": 0.577, "imaginary_modes_counted_as_real_per_cm": ["10i"]}, "etchant_with_its_waters": {"molecules": "4 H₂O", "highest_filled_eV": -11.552}}, "mechanism": "hydrolysis, in which the metal's uptake of water isn't counted as a step of its own", "lowest_path_found": [{"point": "the reactants' complex", "molecules": "Si₃ZrH₁₄O₆ + 2 H₂O", "free_energy_at_25_C_kJ_per_mol": {"ωB97M-V": -28.1, "PBE0-D3(BJ)": -15.5, "r²SCAN-D4": -28.4, "LC-ωPBE-D3(BJ)": -25.7, "ωB97M-V in C-PCM": -46.7}, "energy_without_thermal_terms_by_ωB97M-V_kJ_per_mol": -97.6, "centre": "Zr2", "centre's_charge": 1.7, "centre's_neighbours": [{"atoms": "Zr2–O7", "group": "O(Si), which leaves", "length_ang": 2.105, "bond_order": 0.57, "charge": -0.98, "hydrogen_bonds_accepted": 1}, {"atoms": "Zr2–O1", "group": "OH", "length_ang": 2.015, "bond_order": 0.85, "charge": -0.86, "hydrogen_bonds_accepted": 0, "angle_from_the_leaving_atom": 160}, {"atoms": "Zr2–O3", "group": "O(Si)", "length_ang": 2.007, "bond_order": 0.79, "charge": -0.94, "hydrogen_bonds_accepted": 0, "angle_from_the_leaving_atom": 96}, {"atoms": "Zr2–O5", "group": "O(Si)", "length_ang": 2.006, "bond_order": 0.79, "charge": -0.93, "hydrogen_bonds_accepted": 0, "angle_from_the_leaving_atom": 92}, {"atoms": "Zr2–O10", "group": "OH₂", "length_ang": 2.334, "bond_order": 0.3, "charge": -0.72, "hydrogen_bonds_accepted": 0, "angle_from_the_leaving_atom": 83}, {"atoms": "Zr2–O12", "group": "OH₂", "length_ang": 2.31, "bond_order": 0.32, "charge": -0.72, "hydrogen_bonds_accepted": 0, "angle_from_the_leaving_atom": 80}]}, {"point": "saddle 1", "what": "Between the two ends of its descents, Zr2–O7 breaks.", "unstable_mode_per_cm": "58i", "that_mode_mostly_changes": ["Zr2–O7"], "free_energy_at_25_C_kJ_per_mol": {"ωB97M-V": 23.9, "PBE0-D3(BJ)": 26.7, "r²SCAN-D4": 20.1, "LC-ωPBE-D3(BJ)": 21.9, "ωB97M-V in C-PCM": 19.5}, "energy_without_thermal_terms_by_ωB97M-V_kJ_per_mol": -46.0, "centre": "Zr2", "centre's_charge": 1.77, "centre's_neighbours": [{"atoms": "Zr2–O7", "group": "OH(Si), which leaves", "length_ang": 3.43, "bond_order": 0.03, "charge": -0.89, "hydrogen_bonds_accepted": 1}, {"atoms": "Zr2–O1", "group": "OH", "length_ang": 1.982, "bond_order": 0.92, "charge": -0.84, "hydrogen_bonds_accepted": 0, "angle_from_the_leaving_atom": 174}, {"atoms": "Zr2–O3", "group": "O(Si)", "length_ang": 2.01, "bond_order": 0.76, "charge": -0.95, "hydrogen_bonds_accepted": 0, "angle_from_the_leaving_atom": 68}, {"atoms": "Zr2–O5", "group": "O(Si)", "length_ang": 1.996, "bond_order": 0.82, "charge": -0.93, "hydrogen_bonds_accepted": 0, "angle_from_the_leaving_atom": 82}, {"atoms": "Zr2–O9", "group": "OH₂", "length_ang": 2.323, "bond_order": 0.3, "charge": -0.73, "hydrogen_bonds_accepted": 0, "angle_from_the_leaving_atom": 86}, {"atoms": "Zr2–O10", "group": "OH", "length_ang": 2.049, "bond_order": 0.71, "charge": -0.85, "hydrogen_bonds_accepted": 1, "angle_from_the_leaving_atom": 71}]}, {"point": "the products' complex", "molecules": "Si₂ZrH₁₃O₆⁺ + SiH₃O⁻ + H₂O", "free_energy_at_25_C_kJ_per_mol": {"ωB97M-V": -3.2, "PBE0-D3(BJ)": 2.0, "r²SCAN-D4": -13.7, "LC-ωPBE-D3(BJ)": -3.3, "ωB97M-V in C-PCM": -16.1}, "energy_without_thermal_terms_by_ωB97M-V_kJ_per_mol": -66.1, "centre": "Zr2", "centre's_charge": 1.73, "centre's_neighbours": [{"atoms": "Zr2–O7", "group": "O(Si), which leaves", "length_ang": 3.824, "bond_order": 0, "charge": -1.01, "hydrogen_bonds_accepted": 3}, {"atoms": "Zr2–O1", "group": "OH", "length_ang": 1.978, "bond_order": 0.93, "charge": -0.82, "hydrogen_bonds_accepted": 0}, {"atoms": "Zr2–O3", "group": "O(Si)", "length_ang": 1.995, "bond_order": 0.82, "charge": -0.93, "hydrogen_bonds_accepted": 0}, {"atoms": "Zr2–O5", "group": "O(Si)", "length_ang": 2.0, "bond_order": 0.81, "charge": -0.94, "hydrogen_bonds_accepted": 0}, {"atoms": "Zr2–O9", "group": "OH₂", "length_ang": 2.273, "bond_order": 0.34, "charge": -0.72, "hydrogen_bonds_accepted": 0}, {"atoms": "Zr2–O10", "group": "OH₂", "length_ang": 2.293, "bond_order": 0.33, "charge": -0.74, "hydrogen_bonds_accepted": 0}, {"atoms": "Zr2–O12", "group": "OH₂", "length_ang": 2.265, "bond_order": 0.35, "charge": -0.73, "hydrogen_bonds_accepted": 0}]}], "barrier": {"at_25_C_kJ_per_mol": {"ωB97M-V": 52.0, "PBE0-D3(BJ)": 42.2, "r²SCAN-D4": 48.5, "LC-ωPBE-D3(BJ)": 47.6, "ωB97M-V in C-PCM": 66.3}, "range_over_the_methods_kJ_per_mol": 24.1, "that_range_as_percent_of_ωB97M-V's_barrier": 46, "by_ωB97M-V_it_runs": "from the reactants' complex to saddle 1", "its_parts_by_ωB97M-V_kJ_per_mol": {"energy_in_a_vacuum": 36.6, "the_continuum": 15.0, "zero_point_energy": -3.1, "thermal_enthalpy": -2.9, "minus_T_times_entropy": 6.3}, "the_same_rise_by_the_structures'_B3LYP-D4_kJ_per_mol": 50.6}, "rates": [{"celsius": 25, "barrier_by_ωB97M-V_kJ_per_mol": 52.0, "log10_of_the_rate_per_second_in_pure_water": {"ωB97M-V": 3.7, "PBE0-D3(BJ)": 5.4, "r²SCAN-D4": 4.3, "LC-ωPBE-D3(BJ)": 4.5, "ωB97M-V in C-PCM": 1.2}}, {"celsius": 80, "barrier_by_ωB97M-V_kJ_per_mol": 53.1, "log10_of_the_rate_per_second_in_pure_water": {"ωB97M-V": 5.0, "PBE0-D3(BJ)": 6.5, "r²SCAN-D4": 5.5, "LC-ωPBE-D3(BJ)": 5.7, "ωB97M-V in C-PCM": 2.9}}, {"celsius": 160, "barrier_by_ωB97M-V_kJ_per_mol": 54.7, "log10_of_the_rate_per_second_in_pure_water": {"ωB97M-V": 6.4, "PBE0-D3(BJ)": 6.3, "r²SCAN-D4": 6.8, "LC-ωPBE-D3(BJ)": 6.9, "ωB97M-V in C-PCM": 4.6}}], "net_reaction": {"about": "That bond's reaction with the neutral reagent, between separate molecules in the continuum with no explicit water, each at 1 mol/L but for water, which is pure. Against eight measured equilibria, ωB97M-V's net reactions are 28 kJ/mol (109%) too favourable for the four in which HF replaces a borate's OH, and 6 (47%) off on average for the rest.", "smiles": "O + [OH][Zr]([O][SiH3])([O][SiH3])[O][SiH3] >> O[SiH3] + [OH][Zr]([OH])([O][SiH3])[O][SiH3]", "free_energy_at_25_C_kJ_per_mol": {"ωB97M-V": 18.8, "PBE0-D3(BJ)": 19.9, "r²SCAN-D4": 18.4, "LC-ωPBE-D3(BJ)": 20.7, "CCSD(T)": 22.2, "ωB97M-V in C-PCM": 19.3}, "energy_without_thermal_terms_by_ωB97M-V_kJ_per_mol": 31.9}, "starts_in_the_search": 12143, "series": ["M(OSiH₃)₂(OH)–OSiH₃, in which what changes is the element M", "Zr(OSiH₃)₂(OH)–OSiH₃ with each etchant"], "structures_ang": {"the separate cluster": ["O -0.177 1.186 2.701", "Zr -0.096 0.355 0.902", "O -0.462 1.687 -0.505", "Si -0.640 2.580 -1.862", "O -1.450 -1.080 0.839", "Si -2.496 -2.246 0.376", "O 1.692 -0.404 0.566", "Si 3.131 -1.044 0.136", "H 0.309 1.961 3.020", "H -0.768 4.020 -1.515", "H 0.538 2.410 -2.753", "H -1.858 2.160 -2.602", "H -1.784 -3.538 0.197", "H -3.550 -2.425 1.408", "H -3.148 -1.882 -0.909", "H 2.962 -2.459 -0.288", "H 4.076 -1.004 1.283", "H 3.722 -0.279 -0.993"], "the reactants' complex": ["O 2.646 -0.624 1.462", "Zr 0.873 -0.053 0.695", "O 0.705 1.751 1.559", "Si -0.115 3.067 2.053", "O -0.358 -1.013 1.954", "Si -1.493 -1.285 3.087", "O -0.676 0.228 -0.702", "Si -2.264 -0.152 -0.728", "O 0.464 0.790 -3.038", "O 2.177 0.925 -0.976", "O 0.657 -1.942 -3.194", "O 1.122 -1.968 -0.573", "H 3.376 -1.192 1.186", "H -1.416 3.187 1.339", "H 0.670 4.303 1.792", "H -0.395 2.999 3.513", "H -2.598 -2.118 2.541", "H -0.909 -2.003 4.253", "H -2.075 -0.006 3.577", "H -2.476 -1.624 -0.781", "H -2.905 0.445 -1.932", "H -2.973 0.364 0.475", "H 0.088 1.509 -3.568", "H -0.117 0.685 -2.235", "H 1.742 0.982 -1.864", "H 3.056 0.540 -1.117", "H -0.193 -2.343 -3.433", "H 0.539 -0.975 -3.347", "H 0.919 -1.988 -1.553", "H 1.929 -2.488 -0.444"], "saddle 1": ["O 2.171 -2.529 1.294", "Zr 0.781 -1.266 0.662", "O 1.712 0.074 -0.511", "Si 2.513 0.632 -1.811", "O 0.530 -0.065 2.235", "Si 0.091 1.047 3.337", "O -1.419 0.959 -0.744", "Si -0.780 2.480 -0.647", "O 0.548 -2.470 -1.311", "O -1.123 -2.000 0.854", "O -1.110 -0.937 -2.687", "O -2.988 -0.121 1.087", "H 2.012 -3.380 1.729", "H 3.736 -0.179 -2.065", "H 1.670 0.578 -3.035", "H 2.934 2.043 -1.600", "H 0.184 0.482 4.711", "H -1.314 1.490 3.118", "H 0.970 2.244 3.268", "H -1.858 3.503 -0.653", "H 0.074 2.657 -1.842", "H 0.028 2.663 0.582", "H 1.361 -2.660 -1.803", "H -0.055 -1.965 -1.936", "H -1.470 -2.632 0.208", "H -1.223 -0.215 -2.019", "H -0.672 -0.513 -3.441", "H -2.057 0.638 -0.041", "H -2.907 0.325 1.944", "H -2.338 -0.880 1.119"], "the products' complex": ["O -0.220 0.160 -3.344", "Zr 0.387 -0.092 -1.478", "O 2.369 -0.019 -1.694", "Si 3.947 -0.102 -1.301", "O 0.171 -2.067 -1.250", "Si -0.055 -3.374 -0.302", "O -1.518 0.596 1.766", "Si -2.229 -0.088 3.050", "O 0.248 2.159 -1.193", "O -1.767 0.090 -0.713", "O -0.891 3.033 1.008", "O 0.743 0.107 0.750", "H -0.716 0.776 -3.897", "H 4.444 -1.500 -1.407", "H 4.168 0.366 0.095", "H 4.756 0.751 -2.212", "H -1.074 -3.095 0.747", "H 1.211 -3.765 0.374", "H -0.524 -4.527 -1.116", "H -3.336 -1.007 2.650", "H -2.821 0.930 3.968", "H -1.267 -0.895 3.858", "H -0.197 2.540 -0.369", "H -0.070 2.674 -1.950", "H -2.337 -0.672 -0.896", "H -1.816 0.265 0.298", "H -1.218 2.162 1.385", "H -1.687 3.559 0.837", "H -0.114 0.291 1.293", "H 1.413 0.743 1.045"]}, "run_times": ["search by a learned potential (OrbMol-v2) plus a model of solvation (30 atoms): 861 s on 32 vCPUs (AMD EPYC).", "convergence of saddles, with the descents to their ends, by B3LYP-D4 in C-PCM water, in PySCF (30 atoms): 1,257 s on 16 vCPUs (Intel Xeon).", "relaxation of the lowest candidates by B3LYP-D4 in C-PCM water, in PySCF, 2 runs (30 atoms): 786 to 1,087 s each on 16 vCPUs (Intel Xeon).", "search by a learned potential (OrbMol-v2) plus a model of solvation, 6 runs (12 to 30 atoms): 133 to 912 s each on 16 vCPUs (AMD EPYC, Intel Xeon).", "vibrations by B3LYP-D4 in C-PCM water, in PySCF, 3 runs (30 atoms): 684 to 1,710 s each on 32 vCPUs (AMD EPYC).", "def2-TZVPD single points in PySCF, in four functionals in SMD water, and in ωB97M-V also in C-PCM and a vacuum, 3 runs (30 atoms): 705 to 746 s each on 8 vCPUs (AMD EPYC).", "relaxation of the lowest candidates by B3LYP-D4 in C-PCM water, in PySCF, 2 runs (15 to 18 atoms): 261 to 265 s each on 8 vCPUs (AMD EPYC).", "vibrations by B3LYP-D4 in C-PCM water, in PySCF, 2 runs (15 to 18 atoms): 241 to 280 s each on 16 vCPUs (AMD EPYC, Intel Xeon).", "relaxation of the lowest candidates by B3LYP-D4 in C-PCM water, in PySCF, 3 runs (3 to 12 atoms): 17 to 133 s each on 4 vCPUs (AMD EPYC).", "vibrations by B3LYP-D4 in C-PCM water, in PySCF, 3 runs (3 to 12 atoms): 7 to 235 s each on 4 vCPUs (AMD EPYC, Intel Xeon).", "search by a learned potential (OrbMol-v2) plus a model of solvation, 2 runs (3 to 6 atoms): 10 to 18 s each on 4 vCPUs (AMD EPYC).", "def2-TZVPD single points in PySCF, in four functionals in SMD water, and in ωB97M-V also in C-PCM and a vacuum, 5 runs (3 to 18 atoms): 18 to 545 s each on 4 vCPUs (AMD EPYC)."]}